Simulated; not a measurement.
{"formula": "Ta3Fe3N", "space_group": "Fd-3m", "property": "magnetocrystalline anisotropy and orbital moments", "method": {"name": "r²SCAN with spin–orbit coupling, by second variation with a local stand-in for r²SCAN's exchange–correlation kernel in the spins' response", "program": "dft", "known_error": "We haven't tested its orbital moments against measurements."}, "notes": ["Orbital moments are means over a site's atoms, within atomic spheres, in second variation, and positive where parallel to the atom's spin.", "The finest k-mesh has 125 points, with 201 empty bands and a smearing of 0.1 eV.", "An element's sites are numbered as they come in the structure.", "The remaining notes are on the crystal's structure and ground state.", "r²SCAN can give a metal moments that are too large, or that the real one lacks, and can choose the wrong order."], "values": {"anisotropy_constant_MJ_per_m3": null, "spin_magnetisation_T": 0.88, "orbital_moments_μB": {"spins along a": {"Ta": 0.019, "Fe1": 0.056, "Fe2": 0.071}}}, "structure": {"origin_choice": 2, "cell": {"a": 11.388}, "sites": [["Ta", "48f", 0.4341, 0.125, 0.125], ["Fe", "16c", 0, 0, 0], ["Fe", "32e", 0.2058, 0.2058, 0.2058], ["N", "16d", 0.5, 0.5, 0.5]], "relaxed_in": "r²SCAN", "starting_structure": "a calculated one from the Alexandria database"}, "ground_state": {"method": "r²SCAN", "program": "dft", "energy_above_hull_meV_per_atom": 0, "magnetic_order": "ferromagnetic"}, "notes_on_the_results": {"notes": ["Spin–orbit coupling is added to the collinear state by second variation. In r²SCAN the spin moments within atomic spheres are Ta −0.07, Fe1 2.60, Fe2 2.66 μB.", "The crystal and its order are cubic, so to second order in the coupling no direction is favoured. The fourth-order constant that is left isn't calculated. In a metal it is usually some hundredths of a MJ/m³, but can be much more where an atom has a large orbital moment."]}, "run_times": {"this_property": ["r²SCAN single point with force-theorem magnetic anisotropy (28 atoms, 5×5×5 k-mesh, spin-polarised): 3.1 min on 16 vCPUs (Intel Xeon)."]}}